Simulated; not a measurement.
{"formula": "Sr8As5I", "space_group": "I-4", "property": "spin–orbit splittings at the band edges", "method": {"name": "r²SCAN with spin–orbit coupling", "program": "dft", "known_error": "In our tests on 11 semiconductors with no atom heavier than tellurium, r²SCAN's split-off energies were typically 5% under the measured ones (in Carrier and Wei, arXiv:cond-mat/0403409), while its gaps are usually too narrow, and its spin splittings have had only one test against measurement (Sakano et al., arXiv:1205.3005)."}, "notes": ["The bands, and so the gap, were made self-consistent with spin–orbit coupling, with no atom moved.", "The remaining notes are on the crystal's structure and ground state.", "The gap in r²SCAN+rVV10 is typically 20 to 30% too narrow, by our tests."], "values": {"r²SCAN_gap_without_the_coupling_eV": 1.93, "r²SCAN_gap_with_the_coupling_eV": 1.85, "valence_top_at": "Γ", "conduction_bottom_at": "Γ", "valence_split_off_energy_eV": 0.25, "valence_spin_splitting_meV": 0, "valence_spin_splitting_coefficient_α_eV_Å": "under 0.05", "conduction_spin_splitting_meV": 0, "conduction_spin_splitting_coefficient_α_eV_Å": "under 0.05"}, "structure": {"cell": {"a": 9.55, "c": 9.457}, "sites": [["Sr", "8g", 0.0681, 0.3085, 0.931], ["Sr", "8g", 0.0768, 0.1634, 0.309], ["As", "2a", 0, 0, 0], ["As", "8g", 0.1339, 0.2472, 0.6202], ["I", "2c", 0, 0.5, 0.25]], "relaxed_in": "r²SCAN+rVV10", "starting_structure": "a calculated one, made by putting other elements into a structure from the Materials Project or the Crystallography Open Database and relaxing it with the learned potential PET-OMat"}, "ground_state": {"method": "r²SCAN+rVV10", "program": "dft", "energy_above_hull_meV_per_atom": 0, "magnetic_order": "none"}, "notes_on_the_results": {"notes": ["Without the coupling, the valence edge at Γ has three levels within 42 meV. With it, the second pair of levels there lies 25 meV lower than the first, and the third 265 meV lower. That fits one threefold level which the crystal field has split, with a split-off energy of 250 meV, though the levels' orbitals weren't examined.", "Without the coupling, the conduction edge at Γ has three levels within 119 meV. With it, the second pair of levels there lies 44 meV higher than the first, and the third 120 meV higher. The closest fit to one threefold level has a split-off energy of 13 meV. That doesn't count as a value, since unrelated levels can fit so small an energy by chance.", "Spins at the valence edge: the band's two branches lie within 1 meV of each other. Near Γ they have no splitting that is linear in k, or one with a coefficient under 0.05 eV Å. The fit gives about 0.010, which is too small to be resolved here.", "Spins at the conduction edge: the band's two branches lie within 1 meV of each other. Near Γ they have no splitting that is linear in k, or one with a coefficient under 0.05 eV Å."]}, "run_times": {"this_property": ["r²SCAN single point, 2 runs (14 atoms): 16 s (96 k-points) and 17 s (3×3×3 k-mesh) on 4 vCPUs (Intel Xeon 6975P-C).", "r²SCAN single point with band energies, 2 runs (14 atoms, 3×3×3 k-mesh): 23 s (bands at 19 k-points) and 35 s (bands at 34 k-points) on 4 vCPUs (Intel Xeon).", "r²SCAN+SOC single point with band energies (14 atoms, 3×3×3 k-mesh, with a search for the band edges over many further k-points): 96 s on 16 vCPUs (Intel Xeon).", "Together these used 32 vCPU-minutes."]}}